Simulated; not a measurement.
{"formula": "K2C4O2S2·2H2O", "space_group": "P2_1/c", "property": "infrared spectrum", "method": {"name": "r²SCAN+rVV10, from the harmonic vibrations at Γ and the Born charges, with the response to a field in r²SCAN", "program": "dft", "known_error": "In our tests of r²SCAN on 200 measured infrared and Raman lines of 41 crystals, half of the frequencies were within 1.6% and nine in ten within 7%, soft ones worst, but no intensity was compared with a measurement."}, "notes": ["By symmetry, the optical modes are 24Ag + 24Bg, seen in Raman spectra alone; and 23Au + 22Bu, seen in infrared spectra alone.", "Only a few kinds of bond are examined in naming a mode's motion, so it may also stretch others.", "The lines are at their harmonic, transverse frequencies. Stability away from Γ wasn't calculated. Intensities are areas, averaged over directions and for a mole of the formula as it's written. A relative one has the largest as 100, and is null where symmetry forbids the line. Brackets give the direction of the field that is absorbed. Only the main shares of the kinetic energy are given.", "Harmonic stretches of bonds to H lie several per cent above the real ones.", "The remaining notes are on the crystal's structure and ground state.", "The gap in r²SCAN+rVV10 is typically 20 to 30% too narrow, by our tests."], "caution": "Some of these results are doubtful; see the notes after them.", "structure": {"cell": {"a": 7.243, "b": 8.285, "c": 8.076, "beta": 112.66}, "sites": [["K", "4e", 0.1242, 0.1564, 0.2306], ["H", "4e", 0.1913, 0.5636, 0.0744], ["H", "4e", 0.2168, 0.7614, 0.6358], ["C", "4e", 0.3495, 0.0246, 0.9608], ["C", "4e", 0.4967, 0.0455, 0.8788], ["O", "4e", 0.1155, 0.6626, 0.0622], ["O", "4e", 0.1697, 0.056, 0.9157], ["S", "4e", 0.4953, 0.1161, 0.6847]], "relaxed_in": "r²SCAN+rVV10", "starting_structure": "a calculated one from the Materials Cloud three-dimensional crystals database, as copied in the data set Massive Atomic Diversity"}, "values": {"infrared_active_lines": 45, "strongest_line_cm-1": 1589, "its_intensity_km_per_mol": 2358, "total_intensity_km_per_mol": 10134, "highest_polar_longitudinal_frequency_cm-1": 3665, "lines": [{"frequency_cm-1": 63, "symmetry": "Au (∥ b)", "relative_intensity": 0, "raman_active": false, "kinetic_energy": "S 37%, C 26%, O 21%", "motion": "shifts C₄O₂S₂ groups"}, {"frequency_cm-1": 66, "symmetry": "Ag", "relative_intensity": null, "raman_active": true, "kinetic_energy": "S 54%, O 22%, K 17%", "motion": "turns C₄O₂S₂ groups"}, {"frequency_cm-1": 72, "symmetry": "Ag", "relative_intensity": null, "raman_active": true, "kinetic_energy": "K 65%, O 22%"}, {"frequency_cm-1": 76, "symmetry": "Au (∥ b)", "relative_intensity": 0, "raman_active": false, "kinetic_energy": "S 46%, O 22%, C 17%"}, {"frequency_cm-1": 78, "symmetry": "Bg", "relative_intensity": null, "raman_active": true, "kinetic_energy": "K 59%, S 20%, O 17%"}, {"frequency_cm-1": 80, "symmetry": "Bu (⊥ b)", "relative_intensity": 0, "raman_active": false, "kinetic_energy": "K 63%"}, {"frequency_cm-1": 84, "symmetry": "Bg", "relative_intensity": null, "raman_active": true, "kinetic_energy": "S 43%, O 35%, K 15%"}, {"frequency_cm-1": 86, "symmetry": "Ag", "relative_intensity": null, "raman_active": true, "kinetic_energy": "K 60%, O 31%"}, {"frequency_cm-1": 91, "symmetry": "Au (∥ b)", "relative_intensity": 0, "raman_active": false, "kinetic_energy": "K 75%"}, {"frequency_cm-1": 96, "symmetry": "Ag", "relative_intensity": null, "raman_active": true, "kinetic_energy": "K 45%, S 30%, O 20%"}, {"frequency_cm-1": 96, "symmetry": "Bu (⊥ b)", "relative_intensity": 0, "raman_active": false, "kinetic_energy": "S 68%, O 20%"}, {"frequency_cm-1": 104, "symmetry": "Bg", "relative_intensity": null, "raman_active": true, "kinetic_energy": "K 64%, O 23%"}, {"frequency_cm-1": 107, "symmetry": "Au (∥ b)", "relative_intensity": 0, "raman_active": false, "kinetic_energy": "O 33%, S 28%, K 20%"}, {"frequency_cm-1": 112, "symmetry": "Au (∥ b)", "relative_intensity": 0, "raman_active": false, "kinetic_energy": "K 43%, O 30%, S 16%"}, {"frequency_cm-1": 112, "symmetry": "Bu (⊥ b)", "relative_intensity": 0, "raman_active": false, "kinetic_energy": "O 51%, K 22%"}, {"frequency_cm-1": 114, "symmetry": "Bg", "relative_intensity": null, "raman_active": true, "kinetic_energy": "S 64%, K 19%", "motion": "turns C₄O₂S₂ groups"}, {"frequency_cm-1": 115, "symmetry": "Ag", "relative_intensity": null, "raman_active": true, "kinetic_energy": "S 41%, O 30%, K 25%"}, {"frequency_cm-1": 126, "symmetry": "Bu (⊥ b)", "relative_intensity": 3, "raman_active": false, "kinetic_energy": "O 33%, C 28%, K 26%"}, {"frequency_cm-1": 127, "symmetry": "Bg", "relative_intensity": null, "raman_active": true, "kinetic_energy": "O 81%", "motion": "shifts H₂O groups"}, {"frequency_cm-1": 128, "symmetry": "Au (∥ b)", "relative_intensity": 0, "raman_active": false, "kinetic_energy": "O 57%, S 22%", "motion": "shifts H₂O groups"}, {"frequency_cm-1": 141, "symmetry": "Bu (⊥ b)", "relative_intensity": 0, "raman_active": false, "kinetic_energy": "O 37%, C 27%, K 24%"}, {"frequency_cm-1": 144, "symmetry": "Bg", "relative_intensity": null, "raman_active": true, "kinetic_energy": "O 77%", "motion": "shifts H₂O groups"}, {"frequency_cm-1": 144, "symmetry": "Ag", "relative_intensity": null, "raman_active": true, "kinetic_energy": "O 65%, S 23%", "motion": "shifts H₂O groups"}, {"frequency_cm-1": 150, "symmetry": "Bu (⊥ b)", "relative_intensity": 4, "raman_active": false, "kinetic_energy": "K 46%, O 24%, C 19%"}, {"frequency_cm-1": 152, "symmetry": "Bg", "relative_intensity": null, "raman_active": true, "kinetic_energy": "K 94%"}, {"frequency_cm-1": 154, "symmetry": "Ag", "relative_intensity": null, "raman_active": true, "kinetic_energy": "O 57%, K 32%", "motion": "shifts H₂O groups"}, {"frequency_cm-1": 154, "symmetry": "Au (∥ b)", "relative_intensity": 1, "raman_active": false, "kinetic_energy": "C 43%, K 28%, O 19%"}, {"frequency_cm-1": 156, "symmetry": "Au (∥ b)", "relative_intensity": 0, "raman_active": false, "kinetic_energy": "O 52%, K 35%"}, {"frequency_cm-1": 158, "symmetry": "Bu (⊥ b)", "relative_intensity": 3, "raman_active": false, "kinetic_energy": "O 37%, K 33%"}, {"frequency_cm-1": 184, "symmetry": "Bu (⊥ b)", "relative_intensity": 0, "raman_active": false, "kinetic_energy": "O 57%"}, {"frequency_cm-1": 185, "symmetry": "Ag", "relative_intensity": null, "raman_active": true, "kinetic_energy": "O 57%, K 30%", "motion": "turns C₄O₂S₂ groups"}, {"frequency_cm-1": 186, "symmetry": "Bg", "relative_intensity": null, "raman_active": true, "kinetic_energy": "O 62%, K 26%"}, {"frequency_cm-1": 188, "symmetry": "Au (∥ b)", "relative_intensity": 0, "raman_active": false, "kinetic_energy": "O 62%", "motion": "shifts H₂O groups"}, {"frequency_cm-1": 200, "symmetry": "Ag", "relative_intensity": null, "raman_active": true, "kinetic_energy": "O 76%", "motion": "shifts H₂O groups"}, {"frequency_cm-1": 200, "symmetry": "Au (∥ b)", "relative_intensity": 0, "raman_active": false, "kinetic_energy": "S 53%, C 20%, O 19%", "motion": "bends C₄O₂S₂ groups"}, {"frequency_cm-1": 203, "symmetry": "Bg", "relative_intensity": null, "raman_active": true, "kinetic_energy": "O 71%", "motion": "shifts H₂O groups"}, {"frequency_cm-1": 216, "symmetry": "Bu (⊥ b)", "relative_intensity": 0, "raman_active": false, "kinetic_energy": "S 43%, O 32%", "motion": "bends C₄O₂S₂ groups"}, {"frequency_cm-1": 228, "symmetry": "Ag", "relative_intensity": null, "raman_active": true, "kinetic_energy": "O 60%, S 22%", "motion": "bends C₄O₂S₂ groups"}, {"frequency_cm-1": 238, "symmetry": "Bg", "relative_intensity": null, "raman_active": true, "kinetic_energy": "O 61%, S 30%", "motion": "bends C₄O₂S₂ groups"}, {"frequency_cm-1": 242, "symmetry": "Au (∥ b)", "relative_intensity": 4, "raman_active": false, "kinetic_energy": "O 69%, C 17%", "motion": "bends C₄O₂S₂ groups"}, {"frequency_cm-1": 246, "symmetry": "Bu (⊥ b)", "relative_intensity": 2, "raman_active": false, "kinetic_energy": "O 69%, C 22%", "motion": "bends C₄O₂S₂ groups"}, {"frequency_cm-1": 310, "symmetry": "Au (∥ b)", "relative_intensity": 4, "raman_active": false, "kinetic_energy": "H 80%", "motion": "turns H₂O groups"}, {"frequency_cm-1": 311, "symmetry": "Bu (⊥ b)", "relative_intensity": 0, "raman_active": false, "kinetic_energy": "O 45%, H 36%"}, {"frequency_cm-1": 323, "symmetry": "Au (∥ b)", "relative_intensity": 0, "raman_active": false, "kinetic_energy": "O 70%, S 19%", "motion": "bends C₄O₂S₂ groups"}, {"frequency_cm-1": 335, "symmetry": "Bu (⊥ b)", "relative_intensity": 2, "raman_active": false, "kinetic_energy": "H 50%, O 39%"}, {"frequency_cm-1": 416, "symmetry": "Ag", "relative_intensity": null, "raman_active": true, "kinetic_energy": "H 90%", "motion": "turns H₂O groups"}, {"frequency_cm-1": 425, "symmetry": "Bg", "relative_intensity": null, "raman_active": true, "kinetic_energy": "S 49%, H 44%"}, {"frequency_cm-1": 429, "symmetry": "Ag", "relative_intensity": null, "raman_active": true, "kinetic_energy": "S 90%", "motion": "bends C₄O₂S₂ groups"}, {"frequency_cm-1": 432, "symmetry": "Bg", "relative_intensity": null, "raman_active": true, "kinetic_energy": "H 47%, S 45%"}, {"frequency_cm-1": 468, "symmetry": "Bg", "relative_intensity": null, "raman_active": true, "kinetic_energy": "C 58%, H 38%", "motion": "bends C₄O₂S₂ groups"}, {"frequency_cm-1": 474, "symmetry": "Ag", "relative_intensity": null, "raman_active": true, "kinetic_energy": "C 74%, H 21%", "motion": "bends C₄O₂S₂ groups"}, {"frequency_cm-1": 482, "symmetry": "Ag", "relative_intensity": null, "raman_active": true, "kinetic_energy": "H 76%, C 21%", "motion": "turns H₂O groups"}, {"frequency_cm-1": 493, "symmetry": "Bg", "relative_intensity": null, "raman_active": true, "kinetic_energy": "H 60%, C 38%", "motion": "turns H₂O groups"}, {"frequency_cm-1": 517, "symmetry": "Au (∥ b)", "relative_intensity": 0, "raman_active": false, "kinetic_energy": "H 97%", "motion": "turns H₂O groups"}, {"frequency_cm-1": 528, "symmetry": "Bu (⊥ b)", "relative_intensity": 6, "raman_active": false, "kinetic_energy": "H 97%", "motion": "turns H₂O groups"}, {"frequency_cm-1": 574, "symmetry": "Bu (⊥ b)", "relative_intensity": 17, "raman_active": false, "kinetic_energy": "H 95%", "motion": "turns H₂O groups"}, {"frequency_cm-1": 580, "symmetry": "Ag", "relative_intensity": null, "raman_active": true, "kinetic_energy": "H 94%", "motion": "turns H₂O groups"}, {"frequency_cm-1": 599, "symmetry": "Bg", "relative_intensity": null, "raman_active": true, "kinetic_energy": "H 84%", "motion": "turns H₂O groups"}, {"frequency_cm-1": 611, "symmetry": "Au (∥ b)", "relative_intensity": 0, "raman_active": false, "kinetic_energy": "H 93%", "motion": "turns H₂O groups"}, {"frequency_cm-1": 657, "symmetry": "Ag", "relative_intensity": null, "raman_active": true, "kinetic_energy": "C 83%, O 17%", "motion": "bends C₄O₂S₂ groups"}, {"frequency_cm-1": 663, "symmetry": "Bg", "relative_intensity": null, "raman_active": true, "kinetic_energy": "C 74%, O 19%", "motion": "bends C₄O₂S₂ groups"}, {"frequency_cm-1": 685, "symmetry": "Ag", "relative_intensity": null, "raman_active": true, "kinetic_energy": "O 69%, C 30%"}, {"frequency_cm-1": 687, "symmetry": "Bg", "relative_intensity": null, "raman_active": true, "kinetic_energy": "O 66%, C 30%"}, {"frequency_cm-1": 770, "symmetry": "Bg", "relative_intensity": null, "raman_active": true, "kinetic_energy": "C 86%", "motion": "bends C₄O₂S₂ groups"}, {"frequency_cm-1": 770, "symmetry": "Ag", "relative_intensity": null, "raman_active": true, "kinetic_energy": "C 87%", "motion": "bends C₄O₂S₂ groups"}, {"frequency_cm-1": 779, "symmetry": "Au (∥ b)", "relative_intensity": 1, "raman_active": false, "kinetic_energy": "C 96%", "motion": "bends C₄O₂S₂ groups"}, {"frequency_cm-1": 780, "symmetry": "Bu (⊥ b)", "relative_intensity": 3, "raman_active": false, "kinetic_energy": "C 95%", "motion": "bends C₄O₂S₂ groups"}, {"frequency_cm-1": 810, "symmetry": "Bu (⊥ b)", "relative_intensity": 19, "raman_active": false, "kinetic_energy": "C 66%, S 29%", "motion": "stretches C–S"}, {"frequency_cm-1": 817, "symmetry": "Au (∥ b)", "relative_intensity": 2, "raman_active": false, "kinetic_energy": "C 66%, S 29%", "motion": "stretches C–S"}, {"frequency_cm-1": 1048, "symmetry": "Au (∥ b)", "relative_intensity": 0, "raman_active": false, "kinetic_energy": "C 74%, O 26%", "motion": "stretches C–C"}, {"frequency_cm-1": 1048, "symmetry": "Bu (⊥ b)", "relative_intensity": 0, "raman_active": false, "kinetic_energy": "C 73%, O 27%", "motion": "stretches C–C"}, {"frequency_cm-1": 1078, "symmetry": "Ag", "relative_intensity": null, "raman_active": true, "kinetic_energy": "C 100%", "motion": "stretches C–C antisymmetrically"}, {"frequency_cm-1": 1079, "symmetry": "Bg", "relative_intensity": null, "raman_active": true, "kinetic_energy": "C 100%", "motion": "stretches C–C antisymmetrically"}, {"frequency_cm-1": 1242, "symmetry": "Bu (⊥ b)", "relative_intensity": 96, "raman_active": false, "kinetic_energy": "C 97%", "motion": "stretches C–C"}, {"frequency_cm-1": 1250, "symmetry": "Au (∥ b)", "relative_intensity": 10, "raman_active": false, "kinetic_energy": "C 97%", "motion": "stretches C–C"}, {"frequency_cm-1": 1308, "symmetry": "Ag", "relative_intensity": null, "raman_active": true, "kinetic_energy": "C 91%", "motion": "stretches C–C symmetrically"}, {"frequency_cm-1": 1314, "symmetry": "Bg", "relative_intensity": null, "raman_active": true, "kinetic_energy": "C 91%", "motion": "stretches C–C symmetrically"}, {"frequency_cm-1": 1588, "symmetry": "Au (∥ b)", "relative_intensity": 5, "raman_active": false, "kinetic_energy": "C 69%, O 31%", "motion": "stretches C–O"}, {"frequency_cm-1": 1589, "symmetry": "Bu (⊥ b)", "relative_intensity": 100, "raman_active": false, "kinetic_energy": "C 69%, O 30%", "motion": "stretches C–O"}, {"frequency_cm-1": 1631, "symmetry": "Bu (⊥ b)", "relative_intensity": 16, "raman_active": false, "kinetic_energy": "H 93%", "motion": "bends H₂O groups"}, {"frequency_cm-1": 1636, "symmetry": "Au (∥ b)", "relative_intensity": 0, "raman_active": false, "kinetic_energy": "H 92%", "motion": "bends H₂O groups"}, {"frequency_cm-1": 1639, "symmetry": "Bg", "relative_intensity": null, "raman_active": true, "kinetic_energy": "H 93%", "motion": "bends H₂O groups"}, {"frequency_cm-1": 1644, "symmetry": "Ag", "relative_intensity": null, "raman_active": true, "kinetic_energy": "H 90%", "motion": "bends H₂O groups"}, {"frequency_cm-1": 1757, "symmetry": "Bg", "relative_intensity": null, "raman_active": true, "kinetic_energy": "C 75%, O 25%", "motion": "stretches C–O"}, {"frequency_cm-1": 1774, "symmetry": "Ag", "relative_intensity": null, "raman_active": true, "kinetic_energy": "C 73%, O 24%", "motion": "stretches C–O"}, {"frequency_cm-1": 3532, "symmetry": "Au (∥ b)", "relative_intensity": 36, "raman_active": false, "kinetic_energy": "H 95%", "motion": "stretches O–H"}, {"frequency_cm-1": 3532, "symmetry": "Bu (⊥ b)", "relative_intensity": 42, "raman_active": false, "kinetic_energy": "H 95%", "motion": "stretches O–H"}, {"frequency_cm-1": 3535, "symmetry": "Ag", "relative_intensity": null, "raman_active": true, "kinetic_energy": "H 95%", "motion": "stretches O–H"}, {"frequency_cm-1": 3540, "symmetry": "Bg", "relative_intensity": null, "raman_active": true, "kinetic_energy": "H 95%", "motion": "stretches O–H"}, {"frequency_cm-1": 3653, "symmetry": "Au (∥ b)", "relative_intensity": 30, "raman_active": false, "kinetic_energy": "H 94%", "motion": "stretches O–H"}, {"frequency_cm-1": 3653, "symmetry": "Ag", "relative_intensity": null, "raman_active": true, "kinetic_energy": "H 94%", "motion": "stretches O–H"}, {"frequency_cm-1": 3662, "symmetry": "Bu (⊥ b)", "relative_intensity": 17, "raman_active": false, "kinetic_energy": "H 94%", "motion": "stretches O–H"}, {"frequency_cm-1": 3665, "symmetry": "Bg", "relative_intensity": null, "raman_active": true, "kinetic_energy": "H 93%", "motion": "stretches O–H"}]}, "ground_state": {"method": "r²SCAN+rVV10", "program": "dft", "energy_above_hull_meV_per_atom": 180, "magnetic_order": "none"}, "notes_on_the_results": {"notes": ["The second strongest line, at 1242 cm⁻¹, is 96% as strong as the strongest, so a small error could make them change places.", "The Born charges, as means over directions and each element's atoms, are 1.25 for K, 0.45 for H, 0.72 for C, −1.13 for O and −1.33 for S. A line's dipole needn't follow from the mean Born charges, since their principal values run from 0.18 to 0.94 for H, from −1.53 to 3.75 for C, from −2.66 to −0.43 for O and from −2.71 to −0.49 for S."]}, "run_times": {"this_property": ["r²SCAN+rVV10 finite-difference Γ-point phonons with their ground state (32 atoms, 40 k-points): 6.2 min on 16 vCPUs (Intel Xeon).", "r²SCAN DFPT permittivity and Born charges with their ground state (32 atoms, 40 k-points, further k-points of its own for the field's response): 91 s on 16 vCPUs (Intel Xeon).", "Together these used 2.1 vCPU-hours."]}}